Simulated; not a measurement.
{"subject": "AlSb with Be on 1.56% of the Al sites (2.7×10²⁰ cm⁻³)", "series": ["Dopants on 1.56% of the Al sites of AlSb (2.7×10²⁰ cm⁻³)", "Be on Al in AlSb"], "host": {"name": "AlSb", "space_group": "F-43m", "conventional_vectors_ang": {"a": [6.158, 0.0, 0.0], "b": [0.0, 0.0, 6.158], "c": [0.0, -6.158, 0.0]}, "about": "Its lattice was relaxed beforehand in our DFT code, with r²SCAN+rVV10.", "conduction_edge_at": "0.88 of the way from Γ to X", "valence_edge_at": "Γ"}, "cell": {"about": "One neutral dopant in a periodic cell with the undoped lattice, so the dopants form an ordered array, all of them substitutional, with no pairs, clusters or compensating defects. It doesn't show whether so much can be dissolved, or how much of it would be active in a real sample. In particular, one neutral dopant can't form a negative DX centre by taking another's electron.", "formula": "Al63Sb64Be", "nearest_dopants_apart_ang": 17.4, "vectors_ang": [[0.0, 12.316, 12.316], [12.316, 0.0, 12.316], [12.316, 12.316, 0.0]]}, "structure": {"method": "r²SCAN in VASP 6.6.1 (our patched build), on a k-mesh of 3×3×3, through Γ, with our own optimiser. PBEsol first relaxed 6 starts with no symmetry in a cell of 64 atoms: the dopant on its site, with its neighbours moved out or in, with a bond broken in either of two ways, and shaken. r²SCAN then relaxed the lowest few there, each with the symmetry that it nearly had, and the best once more with no symmetry and a bond stretched. The lowest, and up to three others that might be lower at this concentration, were then relaxed in this cell. A form with less symmetry is taken only if it's lower by about 0.03 eV. In r²SCAN, a dopant whose valence differs from the replaced atom's began with a moment, and unless one is given lost it, or was lower without it. A hybrid's own relaxation, which wasn't run, might trap a carrier that this leaves free.", "site": "Al site, beside 4 Sb", "point_group": "-43m", "keeps_the_site's_symmetry": true, "dopant's_move_ang": 0.0, "bonds_ang": ["Sb 2.490", "Sb 2.490", "Sb 2.490", "Sb 2.490"], "the_replaced_atom's_bonds_ang": ["Sb 2.667", "Sb 2.667", "Sb 2.667", "Sb 2.667"], "atoms_near_the_dopant_ang": ["Be 0.000 0.000 0.000", "Sb 1.438 -1.438 -1.438", "Sb 1.438 1.438 1.438", "Sb -1.438 -1.438 1.438", "Sb -1.438 1.438 -1.438"]}, "lattice_strain": {"method": "r²SCAN in VASP 6.6.1 (our patched build): the doped cell's stress, less the undoped cell's and corrected for the plane waves' cutoff and the forces left on its atoms, over the host's stiffness. This is the strain that would free the cell, to first order, averaged over the dopant's orientations. It includes the free carriers' own effect. The bands below are at the undoped lattice, and the gap's further change is the undoped host's under this strain, in r²SCAN.", "known_error": "Against measured lattices, for 17 dopants in Si, Ge, diamond, GaAs, GaSb and two oxides, the median error in the strain over the dopants' density was 0.25 Å³, or 9%, with every sign right, which passed our check. In those oxides, Nb's in SrTiO₃ was 1% too large, and Sn's in In₂O₃ 37% too small. It has no layered host.", "mean_linear_strain_percent": -0.134, "linear_strain_over_the_dopants'_density_ang3": -5.0, "gap's_further_change_eV": -0.006}, "bands": {"method": "Each method is a self-consistent run in VASP 6.6.1 (our patched build) on the structure above, with a Gaussian smearing of 0.08 eV and no spin–orbit coupling. Our own script unfolds its orbitals by projecting them on the host's Bloch states. A doped cell's band edge is where most of the weight of the host's edge state has gone, so the dopant's own states may lie in the gap beyond it. Where the dopant splits degenerate states, an edge or valley is the mean of those that fold onto one k-point of the cell. Changes are from the same cell with no dopant, and an edge's own shift is against the mean potential at the cores of the host's atoms beyond the dopant's neighbours. A share on an atom is that of the weight within all the atoms' spheres. Carriers count as free where over half of their orbital (or 35%, if that gives a whole number of them) lies on the host's few states nearest the edge, or nearly all on its nearest dozen, and the edge itself holds some. Two filled orbitals that share one such state evenly count as one. The plane waves reach 330 eV, with the PAW files Al_GW, Be_GW and Sb_GW. The undoped host's Fermi surface for that many carriers comes from fine k-meshes of its primitive cell, in the same method, at 0 K, and gives the rigid bands' values. The unfolded band's shift and slope at 4 pairs of k-points then give the values with the dopant, and those with the same carriers in a uniform background in its place. Those points lie away from the array's Bragg planes, on HSE06's surface for the nearest of 0.5, 1, 2 or 3 carriers in the cell. An ordered array also slows an orbital just by mixing in the host's states that it folds nearby, as a random alloy wouldn't. So the slope is divided by that which the same mixture of up to 14 of the nearest would have in the rigid bands. The Fermi level and the edges keep the array's repulsion between those states, except among nearly level ones, whose mean is taken. The optical mass is ne²/ε₀ωp², with ωp unscreened, so a measured plasma edge lies lower by about √ε∞. It has no enhancement by phonons. None of these functionals has the carriers' dynamical screening, which narrows a real doped crystal's gap, and only the hybrid has part of their exchange. The array folds host states near the valence edge onto each other, and the dopant's self-consistent potential mixes them. The scattering potential is the root-mean-square matrix element between those that first become nearly level, about 0.16 eV from the edge and 0.44 Å⁻¹ apart, times the cell's volume. Where a second band is nearly level at the same wavevector, the mean includes the element with it too, which may be zero by symmetry. In the Born approximation the rate of scattering between them goes as its square. It isn't a mobility, and says nothing of scattering between other states. It's left out where the dopant mixes them strongly with further levels.", "known_error": "The masses missed our check against measured plasma energies: for 10 pairs of host and dopant, HSE06's median error was 32%, and the meta-GGAs' 19 to 34%. In HSE06, Mo in In₂O₃ got no mass, and counts as a miss. P in Ge was within 1%, Sn in In₂O₃ about 10% too light, C in GaAs 45% too heavy, and Nb in SrTiO₃ 65% too light. Two labs' masses for Al in ZnO themselves differ by a factor of 1.8. The rise of the absorption edge, or of the Fermi level over the valence edge, missed our check: for 10 donors in oxides and GaN, HSE06's was always above the measured one, by a median of 0.24 eV, or 82%, and the meta-GGAs' by 0.23 to 0.29 eV. It had the right order in 39 of the 41 pairs of one lab's samples that differ by over 0.05 eV. The gap's narrowing by carriers missed our check: for Si in β-Ga₂O₃ and Zn in GaAs, HSE06 gave only about 12% of that inferred from measurements, and the meta-GGAs about 5%. In our tests on F in ZnO and Al in Si, a cutoff of 620 eV with finer grids moved the meta-GGAs' change of gap, Fermi level and mass by at most 1%. For Al in 54 atoms of Si, a finer k-mesh moved HSE06's by 3%, 1% and under 1%. The array's shape matters. For 147 dopants in two shapes of cell, scaled to one concentration, r²SCAN's change of gap differed by a median of 0.012 eV (28% of it), and for one in ten by over 0.04 eV, or more than its own size. Between two shapes of cell, for 120 donors and acceptors in r²SCAN, the dopant's effect on the Fermi level differed by a median of 0.006 eV (2% of its depth), and for one in ten by over 0.04 eV (9%). Its effect on the mass differed by under 4% of the mass for nine in ten.", "r²SCAN, a meta-GGA": {"k_mesh": "5×5×5, through Γ", "spin": "It was run without spin.", "outcome": "Each dopant gives 1 free hole to the host's valence band, or 2.7×10²⁰ cm⁻³.", "undoped_gap_eV": 1.469, "gap_change_eV": -0.015, "conduction_edge": {"shift_eV": 0.027, "weight_kept_percent": 100, "on_the_dopant_percent": 0.2}, "valence_edge": {"shift_eV": 0.042, "weight_kept_percent": 98, "on_the_dopant_percent": 0.4}, "next_valleys": [{"band": "conduction", "at": "L", "from_the_edge_when_undoped_eV": 0.229, "change_eV": -0.005}, {"band": "conduction", "at": "Γ", "from_the_edge_when_undoped_eV": 0.626, "change_eV": -0.005}], "free_holes": {"with_the_dopant": {"fermi_level_below_the_valence_edge_eV": 0.11, "fermi_level_below_the_conduction_edge_eV": 1.564, "optical_mass_in_electron_masses": 0.393, "unscreened_plasma_energy_eV": 0.969}, "undoped_in_a_uniform_background": {"gap_change_eV": 0.009, "fermi_level_below_the_valence_edge_eV": 0.11, "optical_mass_in_electron_masses": 0.391, "unscreened_plasma_energy_eV": 0.972}, "undoped_with_rigid_bands": {"fermi_level_below_the_valence_edge_eV": 0.11, "optical_mass_in_electron_masses": 0.39, "unscreened_plasma_energy_eV": 0.973, "states_at_the_fermi_level_per_eV_cm3": 3.7e+21}, "rigid_bands'_change_with_spin_orbit_coupling": {"fermi_level's_depth_eV": 0.101, "optical_mass_percent": 20}}, "band_at_the_fermi_surface": {"slope_over_the_undoped_band's": 0.99, "at_each_pair_of_k_points": [0.99, 0.99, 0.99, 0.99], "with_only_the_seven_nearest_put_down_to_the_array": 0.99, "with_the_array's_own_slowing": 0.98, "weight_kept_percent": 98, "on_the_dopant_percent": 0.5, "on_the_replaced_atom_when_undoped_percent": 0.2}, "scattering_potential_for_holes_eV_ang3": 36.0}, "TASK, a meta-GGA made for band gaps": {"k_mesh": "5×5×5, through Γ", "spin": "It was run without spin.", "outcome": "Each dopant gives 1 free hole to the host's valence band, or 2.7×10²⁰ cm⁻³.", "undoped_gap_eV": 2.083, "gap_change_eV": -0.021, "conduction_edge": {"shift_eV": 0.029, "weight_kept_percent": 100, "on_the_dopant_percent": 0.3}, "valence_edge": {"shift_eV": 0.05, "weight_kept_percent": 98, "on_the_dopant_percent": 0.4}, "next_valleys": [{"band": "conduction", "at": "L", "from_the_edge_when_undoped_eV": 0.373, "change_eV": -0.007}, {"band": "conduction", "at": "Γ", "from_the_edge_when_undoped_eV": 0.956, "change_eV": -0.009}], "free_holes": {"with_the_dopant": {"fermi_level_below_the_valence_edge_eV": 0.114, "fermi_level_below_the_conduction_edge_eV": 2.176, "optical_mass_in_electron_masses": 0.389, "unscreened_plasma_energy_eV": 0.974}, "undoped_in_a_uniform_background": {"gap_change_eV": 0.01, "fermi_level_below_the_valence_edge_eV": 0.115, "optical_mass_in_electron_masses": 0.385, "unscreened_plasma_energy_eV": 0.979}, "undoped_with_rigid_bands": {"fermi_level_below_the_valence_edge_eV": 0.115, "optical_mass_in_electron_masses": 0.385, "unscreened_plasma_energy_eV": 0.979, "states_at_the_fermi_level_per_eV_cm3": 3.5e+21}}, "band_at_the_fermi_surface": {"slope_over_the_undoped_band's": 0.99, "at_each_pair_of_k_points": [0.99, 0.99, 0.99, 0.99], "with_only_the_seven_nearest_put_down_to_the_array": 0.99, "with_the_array's_own_slowing": 0.97, "weight_kept_percent": 97, "on_the_dopant_percent": 0.5, "on_the_replaced_atom_when_undoped_percent": 0.2}, "scattering_potential_for_holes_eV_ang3": 38.0}, "LAK, a meta-GGA made for gaps and bonding": {"k_mesh": "5×5×5, through Γ", "spin": "It was run without spin.", "outcome": "Each dopant gives 1 free hole to the host's valence band, or 2.7×10²⁰ cm⁻³.", "undoped_gap_eV": 1.645, "gap_change_eV": -0.018, "conduction_edge": {"shift_eV": 0.027, "weight_kept_percent": 100, "on_the_dopant_percent": 0.2}, "valence_edge": {"shift_eV": 0.045, "weight_kept_percent": 98, "on_the_dopant_percent": 0.5}, "next_valleys": [{"band": "conduction", "at": "L", "from_the_edge_when_undoped_eV": 0.216, "change_eV": -0.005}, {"band": "conduction", "at": "Γ", "from_the_edge_when_undoped_eV": 0.706, "change_eV": -0.008}], "free_holes": {"with_the_dopant": {"fermi_level_below_the_valence_edge_eV": 0.114, "fermi_level_below_the_conduction_edge_eV": 1.741, "optical_mass_in_electron_masses": 0.399, "unscreened_plasma_energy_eV": 0.962}, "undoped_in_a_uniform_background": {"gap_change_eV": 0.007, "fermi_level_below_the_valence_edge_eV": 0.115, "optical_mass_in_electron_masses": 0.396, "unscreened_plasma_energy_eV": 0.966}, "undoped_with_rigid_bands": {"fermi_level_below_the_valence_edge_eV": 0.115, "optical_mass_in_electron_masses": 0.395, "unscreened_plasma_energy_eV": 0.966, "states_at_the_fermi_level_per_eV_cm3": 3.6e+21}}, "band_at_the_fermi_surface": {"slope_over_the_undoped_band's": 0.99, "at_each_pair_of_k_points": [0.99, 0.99, 0.99, 0.99], "with_only_the_seven_nearest_put_down_to_the_array": 0.99, "with_the_array's_own_slowing": 0.98, "weight_kept_percent": 98, "on_the_dopant_percent": 0.6, "mostly_in_its_shell": "p", "on_the_replaced_atom_when_undoped_percent": 0.2}, "scattering_potential_for_holes_eV_ang3": 37.0}, "no_result": {"HSE06": "It wasn't run in this cell."}, "agreement": "The methods agree on the number of free carriers. At the undoped lattice the gap narrows in r²SCAN, TASK and LAK. Against the rigid bands', the optical mass changes by no more than 8% in r²SCAN, TASK and LAK."}, "run_times": ["PBEsol relaxation of a doped cell in VASP, 6 runs (64 atoms): 229 to 429 s each on 8 vCPUs (AMD EPYC).", "r²SCAN relaxation of a doped cell in VASP (64 atoms): 355 s on 16 vCPUs (AMD EPYC).", "r²SCAN relaxation of a doped cell in VASP, 2 runs (64 to 128 atoms): 991 to 1,656 s each on 32 vCPUs (AMD EPYC, Intel Xeon).", "r²SCAN bands of the doped cell in VASP (128 atoms): 2,400 s on 32 vCPUs (AMD EPYC).", "r²SCAN stress of the doped cell in VASP (128 atoms): 2,673 s on 32 vCPUs (Intel Xeon).", "r²SCAN stress of the undoped cell in VASP (128 atoms): 3,010 s on 32 vCPUs (AMD EPYC).", "r²SCAN bands of the undoped cell in VASP (128 atoms): 3,658 s on 32 vCPUs (AMD EPYC).", "r²SCAN bands of the undoped cell with carriers in a uniform background in VASP (128 atoms): 2,061 s on 32 vCPUs (AMD EPYC).", "TASK bands of the doped cell in VASP (128 atoms): 2,302 s on 32 vCPUs (Intel Xeon).", "TASK bands of the undoped cell in VASP (128 atoms): 3,601 s on 32 vCPUs (Intel Xeon).", "TASK bands of the undoped cell with carriers in a uniform background in VASP (128 atoms): 2,432 s on 32 vCPUs (AMD EPYC).", "LAK bands of the doped cell in VASP (128 atoms): 2,580 s on 32 vCPUs (AMD EPYC).", "LAK bands of the undoped cell in VASP (128 atoms): 2,710 s on 32 vCPUs (AMD EPYC).", "LAK bands of the undoped cell with carriers in a uniform background in VASP (128 atoms): 2,952 s on 32 vCPUs (AMD EPYC)."]}